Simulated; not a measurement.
{"title": "AlCl₃(g) → AlCl₂* + Cl*, at the two atoms of one dimer (bare Si and bare Si) on otherwise Cl-covered Si(001)-2×1", "sort": "dissociative adsorption", "process": "epitaxy on Si from the vapour, or its doping, pretreatment or contamination", "equation": "AlCl₃(g) → AlCl₂* + Cl*", "surface": "Cl-covered Si(001)-2×1: rows of dimers, eight to a cell. Each dangling bond bears Cl, except at the reacting site. The site is the two atoms of one dimer (Si and Si), which are bare. What it costs to uncover a site isn't counted. In the equation, * marks a group on the surface.", "molecules": ["aluminium trichloride"], "series": [{"series": "dissociative adsorption, as the reaction changes (crystal: Si; face: (001)-2×1; cover of the other sites: Cl; at the two atoms of one dimer (bare Si and bare Si))", "what_changes": "the reaction", "here": "AlCl₃(g) → AlCl₂* + Cl*"}, {"series": "dissociative adsorption, as the cover of the other sites changes (reaction: AlCl₃(g) → AlCl₂* + Cl*; crystal: Si; face: (001)-2×1; at the two atoms of one dimer (bare Si and bare Si))", "what_changes": "the cover of the other sites", "here": "Cl"}], "method": {"slab": "The slab has 7 atomic layers, and was built at the bulk's r²SCAN+rVV10 lattice constants. Its lowest two layers are held, as is the underside's ending of H. The top's reconstruction and cover were chosen, and weren't tested against others. For this record DFT relaxed all but the 64 held atoms of the slab's 158 (Si₁₁₂H₃₂Cl₁₄), in a periodic cell of 15.37 by 15.37 Å at 90° (2.36 nm²) that is 27.5 Å high. Any DFT that went into making the slab beforehand, as for its lattice constants, was done in our DFT code, another plane-wave PAW code.", "dft": "Plane-wave PAW DFT in VASP 6.6.1, with a cutoff of 500 eV, the single k-point (0.25, 0.25), Gaussian smearing of 0.02 eV and a dipole correction. Each gas is one molecule in a box, at the same cutoff. The PAW datasets are VASP's Al, Cl_h, H_GW and Si, whose projectors are applied in real space on slabs. Structures were converged on r²SCAN+rVV10's own forces, to 0.03 eV/Å unless a doubt says otherwise, by our optimiser, in which a learned potential only chooses the next point. Each energy is then a single point from a fresh start, with its total moment held at a whole number. Where a closed shell on a slab had orbitals that polarise easily, or a narrow gap, a start with opposed moments was tried too, and a triplet if that won, if the gap was narrow or, in r²SCAN+rVV10, if one atom had filled and empty levels close together. A molecule with a small gap was tried at other total moments. Other methods began from r²SCAN+rVV10's moments, and on a slab kept an open shell's total. The lowest state is given, and that search can miss a lower one. The values in HSE06-D3(BJ), rev-vdW-DF2 and RPBE are such single points on r²SCAN+rVV10's structures, and not those methods' own minima or saddles. RPBE has no dispersion term, so can put a state that dispersion binds, as it does a large adsorbed molecule, far too high. Short launches in RPBE start each run, seed its spins, and print the charges of r²SCAN+rVV10's orbitals, which they then hold still. Their energies and forces, of which VASP can warn, aren't used.", "search": "Paths were searched with the potential PET-MAD (PET-MAD-S 1.6, learned from r²SCAN without spin), with D3(BJ) added. From 2 choices of reacting atoms it relaxed 105 poses with the bonds half made, tried to climb from 11 of them to saddles, and drove the bonds from 10 other starts, and found 10 paths, repeats included. One of the lowest paths was then tried in DFT. Each saddle has a negative curvature in DFT, and was followed down on both sides. A lower path, or another reaction altogether, may exist. Any barrier between the gas and the path's start wasn't searched for in DFT.", "clusters": "A value “on a cluster” is the slab's in HSE06-D3(BJ), plus the named method's less HSE06-D3(BJ)'s on H12AlCl3Si9, which is cut from each structure around the reacting atoms, with H on its 12 cut bonds. A gas is its own cluster. Those runs are PySCF's, all-electron and scalar-relativistic (X2C), with density fitting and no counterpoise correction. The functionals are in x2c-TZVPPall with added diffuse functions, and the VV10 and rVV10 terms are evaluated on densities that were converged without them. Whatever the cluster leaves out, such as most of a molecule's binding by dispersion, stays the hybrid's. As a test of the cut, the change from r²SCAN+rVV10 to HSE06-D3(BJ) in the barrier differs by 0.01 eV between cluster and slab, or 10% of that value. In six other cases, ωB97M-V's values on a cluster lay a mean 0.07 eV (6%) from its values on the whole slab in our DFT code, mostly binding more, and 0.19 eV (25%) for one adsorption.", "zero_point_terms": "They are harmonic, from the vibrations of 10 atoms at and around the reacting bonds, with all the others held. Each is for r²SCAN+rVV10's own states, and needn't suit a method whose value is between others. DFT's are from central differences of 0.03 Å, which soften the turning of an X–H, so that a free H₂'s or HF's reads up to about 200i cm⁻¹. "}, "known_errors": ["This sort of step missed our check against measurements. Against 3 measured activation energies of hydrides' and HCl's sticking on Si(001) and Ge(001), with zero-point terms added and the lowest of our mechanisms for each, r²SCAN+rVV10 was off by 0.33 eV on average (98% of their mean size), and too low in each. On the same structures the error was 0.26 eV (77%) in HSE06-D3(BJ), 0.21 eV (62%) in rev-vdW-DF2, 0.19 eV (57%) in RPBE. An apparent activation energy of sticking is only a rough measure of the saddle's energy from the gas. These checks, and any counts of repeated searches, are from calculations in our DFT code, another code. On our DFT code's structures for 81 cases, VASP's barriers and energies differed from that code's by a mean 0.016 eV in r²SCAN+rVV10 (1.4% of their mean size), by 0.009 eV or less in HSE06-D3(BJ) and RPBE (under 1%), and by 0.031 eV in rev-vdW-DF2 (3%). In the 38 quickest of 64 cases that were repeated whole, r²SCAN+rVV10's values differed by a median 0.013 eV (1%). But three of those searches ended with another path or site, and had values up to fourfold, or 1.5 eV, apart.", "In 94 random steps of this kind, a second search with two to four times the tries found a path more than 0.1 eV lower, or one with no barrier, in 6, where barriers averaged 1.0 eV. Six slower ones hadn't ended, and neither search can find a mechanism that wasn't among its routes.", "In our DFT code, a finer k-mesh moved barriers and reaction energies by under 0.01 eV on average (under 1%), and by 0.17 eV at most.", "Energies are electronic ones, extrapolated to no smearing, with no zero-point, thermal or entropy terms and no spin–orbit coupling. They hold for this slab and coverage, and the slab's size wasn't varied for this case."], "reacting_bonds": {"site_and_mechanism": "AlCl₂ goes to a surface Si atom and Cl to the other", "bonds_to_form": ["Al159–Si12", "Cl160–Si11"], "bonds_to_break": ["Al159–Cl160"]}, "outcome": "One saddle was found on the path.", "values": [{"quantity": "barrier", "definition": "The energy of the saddle less that of the path's start.", "eV": {"r²SCAN+rVV10": 0.13, "HSE06-D3(BJ)": 0.11, "rev-vdW-DF2": 0.1, "RPBE": 0.05, "ωB97M-V on a cluster": 0.1}, "agreement": "The slab's 3 methods with dispersion span 0.03 eV, or 23% of r²SCAN+rVV10's value.", "zero_point_term_to_add_eV": {"r²SCAN+rVV10": -0.01}}, {"quantity": "saddle's energy from the gas", "definition": "The energy of the saddle less that of the reactants apart. It's negative where the saddle lies below the gas's level.", "eV": {"r²SCAN+rVV10": -1.85, "HSE06-D3(BJ)": -2.04, "rev-vdW-DF2": -1.73, "RPBE": -0.77, "ωB97M-V on a cluster": -1.93}, "agreement": "The slab's 3 methods with dispersion agree on the sign, and span 0.31 eV, or 17% of r²SCAN+rVV10's value. RPBE, without dispersion, has the same sign as r²SCAN+rVV10.", "zero_point_term_to_add_eV": {"r²SCAN+rVV10": 0.03}}, {"quantity": "reverse barrier", "definition": "The energy of the saddle less that of the path's end.", "eV": {"r²SCAN+rVV10": 0.12, "HSE06-D3(BJ)": 0.11, "rev-vdW-DF2": 0.11, "RPBE": 0.11, "ωB97M-V on a cluster": 0.1}, "agreement": "The slab's 3 methods with dispersion span 0.01 eV, or 8% of r²SCAN+rVV10's value.", "zero_point_term_to_add_eV": {"r²SCAN+rVV10": -0.01}}, {"quantity": "adsorption energy", "definition": "The energy of the path's start less that of the reactants apart. It's negative where the gas binds. In that state Si11–Cl160 formed already, though none of the step's bonds has parted. Only places near the reacting sites were searched.", "eV": {"r²SCAN+rVV10": -1.98, "HSE06-D3(BJ)": -2.15, "rev-vdW-DF2": -1.84, "RPBE": -0.82, "ωB97M-V on a cluster": -2.03}, "agreement": "The slab's 3 methods with dispersion agree on the sign, and span 0.31 eV, or 16% of r²SCAN+rVV10's value. RPBE, without dispersion, has the same sign as r²SCAN+rVV10.", "zero_point_term_to_add_eV": {"r²SCAN+rVV10": 0.04}}, {"quantity": "reaction energy", "definition": "The energy of the path's end less that of the reactants apart. It's negative where the step releases energy. The product is the minimum in which this path ends, and may not be the lowest.", "eV": {"r²SCAN+rVV10": -1.97, "HSE06-D3(BJ)": -2.15, "rev-vdW-DF2": -1.84, "RPBE": -0.88, "ωB97M-V on a cluster": -2.03}, "agreement": "The slab's 3 methods with dispersion agree on the sign, and span 0.31 eV, or 16% of r²SCAN+rVV10's value. RPBE, without dispersion, has the same sign as r²SCAN+rVV10.", "zero_point_term_to_add_eV": {"r²SCAN+rVV10": 0.04}}], "rate_constants": {"about": "log₁₀ of rates in s⁻¹ over one saddle at one site, by harmonic transition-state theory. Each takes its method's energies, and r²SCAN+rVV10's quantum vibrations of the atoms that the zero-point terms cover, with those under 50 cm⁻¹ raised to that. The spread is that of the methods with dispersion. It isn't the whole error, since tunnelling, other paths, anharmonic motion and the other atoms' entropy are left out. None is given where a barrier is too low for the theory, or from a molecule that the method binds by under 3kT. They haven't been checked against measurements, and aren't rates of growth or etching.", "tables": [{"of": "From the path's start over the saddle. The molecule can desorb instead, so this doesn't rank gases by how readily they react.", "rates": [{"celsius": 400, "log10_per_second": {"r²SCAN+rVV10": 11.7, "HSE06-D3(BJ)": 11.8, "rev-vdW-DF2": 11.9, "RPBE": 12.2, "ωB97M-V on a cluster": 11.9}, "spread_in_decades": 0.2}, {"celsius": 600, "log10_per_second": {"r²SCAN+rVV10": 11.9, "HSE06-D3(BJ)": 12.0, "rev-vdW-DF2": 12.0, "RPBE": 12.3, "ωB97M-V on a cluster": 12.1}, "spread_in_decades": 0.2}, {"celsius": 800, "log10_per_second": {"r²SCAN+rVV10": 12.0, "HSE06-D3(BJ)": 12.1, "rev-vdW-DF2": 12.1, "RPBE": 12.4, "ωB97M-V on a cluster": 12.2}, "spread_in_decades": 0.2}, {"celsius": 1000, "log10_per_second": {"r²SCAN+rVV10": 12.1, "HSE06-D3(BJ)": 12.2, "rev-vdW-DF2": 12.2, "RPBE": 12.4, "ωB97M-V on a cluster": 12.2}, "spread_in_decades": 0.1}]}, {"of": "Backwards from the path's end over the saddle.", "rates": [{"celsius": 400, "log10_per_second": {"r²SCAN+rVV10": 11.3, "HSE06-D3(BJ)": 11.3, "rev-vdW-DF2": 11.4, "RPBE": 11.3, "ωB97M-V on a cluster": 11.4}, "spread_in_decades": 0.1}, {"celsius": 600, "log10_per_second": {"r²SCAN+rVV10": 11.5, "HSE06-D3(BJ)": 11.5, "rev-vdW-DF2": 11.6, "RPBE": 11.5, "ωB97M-V on a cluster": 11.6}, "spread_in_decades": 0.1}, {"celsius": 800, "log10_per_second": {"r²SCAN+rVV10": 11.6, "HSE06-D3(BJ)": 11.7, "rev-vdW-DF2": 11.7, "RPBE": 11.7, "ωB97M-V on a cluster": 11.7}, "spread_in_decades": 0.1}, {"celsius": 1000, "log10_per_second": {"r²SCAN+rVV10": 11.7, "HSE06-D3(BJ)": 11.7, "rev-vdW-DF2": 11.8, "RPBE": 11.7, "ωB97M-V on a cluster": 11.8}, "spread_in_decades": 0.1}]}]}, "notes": ["HSE06-D3(BJ)'s exact exchange is on VASP's coarser grid (PRECFOCK = Fast). "], "states": {"about": "All of these are r²SCAN+rVV10's, unless a key names another method. An atom's number is its place in the cell, and a bonded neighbour is any atom within about 1.3 times the sum of the covalent radii, which at a saddle can be a mere contact. Energies count from the surface before the step, with any arriving gas far away. An imaginary wavenumber is from DFT's curvature along a direction that the optimiser's model gave, so its size is roughly a lower limit. A slab's gap and edges are those of the whole thin slab at its k-points, surface states and underside included, so they aren't the material's own. Those points omit Γ, so they can overstate even the slab's gap, and serve only to compare states. Where a molecule has no bound empty level, its LUMO is a state of its box. The dipole is the whole cell's, and is positive where its positive end is on top. Bader's charges are left out where their basins were doubtful, and on a slab with covalent bonds between like atoms, where their signs can mislead. Hirshfeld's are on another scale, and are usually several times smaller. ", "in_order": [{"state": "the surface before the step", "is": "a minimum", "bonded_neighbours_Å": {"Si11": "Si12 2.30, Si27 2.38, Si23 2.38", "Si12": "Si11 2.30, Si28 2.33, Si24 2.33"}, "hirshfeld_charges_e": {"Si11": -0.05, "Si12": 0.1}, "gap_eV": {"r²SCAN+rVV10": 1.16, "HSE06-D3(BJ)": 1.56}, "band_edges_from_the_vacuum_eV": {"r²SCAN+rVV10": {"highest_filled": -6.06, "lowest_empty": -4.9}, "HSE06-D3(BJ)": {"highest_filled": -6.31, "lowest_empty": -4.75}}, "dipole_e_Å": -1.1}, {"state": "the arriving gas", "is": "a molecule of AlCl₃", "lengths_Å": {"Al159–Cl160": 2.06}, "bonded_neighbours_Å": {"Al159": "Cl161 2.06, Cl160 2.06, Cl162 2.06", "Cl160": "Al159 2.06"}, "hirshfeld_charges_e": {"Al159": 0.51, "Cl160": -0.17}, "homo_lumo_gap_eV": {"r²SCAN+rVV10": 6.51, "HSE06-D3(BJ)": 7.16}}, {"state": "the path's start", "is": "a minimum", "energy_eV": -1.98, "lengths_Å": {"Al159–Si12": 2.5, "Cl160–Si11": 2.18, "Al159–Cl160": 2.45}, "bonded_neighbours_Å": {"Si11": "Cl160 2.18, Si27 2.34, Si23 2.34, Si12 2.40", "Si12": "Si24 2.38, Si28 2.38, Si11 2.40, Al159 2.50", "Al159": "Cl161 2.09, Cl162 2.09, Cl160 2.45, Si12 2.50", "Cl160": "Si11 2.18, Al159 2.45"}, "hirshfeld_charges_e": {"Si11": 0.09, "Si12": -0.05, "Al159": 0.31, "Cl160": 0.01}, "gap_eV": {"r²SCAN+rVV10": 1.84, "HSE06-D3(BJ)": 2.28}, "dipole_e_Å": -1.37}, {"state": "the saddle", "is": "a saddle", "energy_eV": -1.85, "lengths_Å": {"Al159–Si12": 2.47, "Cl160–Si11": 2.1, "Al159–Cl160": 3.03}, "angles_deg": {"Cl160–Al159–Si12": 79, "Al159–Cl160–Si11": 85}, "bonded_neighbours_Å": {"Si11": "Cl160 2.10, Si27 2.35, Si23 2.36, Si12 2.40", "Si12": "Si24 2.37, Si28 2.38, Si11 2.40, Al159 2.47", "Al159": "Cl161 2.08, Cl162 2.08, Si12 2.47", "Cl160": "Si11 2.10"}, "hirshfeld_charges_e": {"Si11": 0.1, "Si12": -0.05, "Al159": 0.36, "Cl160": -0.06}, "gap_eV": {"r²SCAN+rVV10": 1.84, "HSE06-D3(BJ)": 2.29}, "dipole_e_Å": -1.29}, {"state": "the path's end", "is": "a minimum", "energy_eV": -1.97, "lengths_Å": {"Al159–Si12": 2.46, "Cl160–Si11": 2.06, "Al159–Cl160": 3.89}, "bonded_neighbours_Å": {"Si11": "Cl160 2.06, Si27 2.35, Si23 2.35, Si12 2.43", "Si12": "Si28 2.38, Si24 2.38, Si11 2.43, Al159 2.46", "Al159": "Cl161 2.08, Cl162 2.08, Si12 2.46", "Cl160": "Si11 2.06"}, "hirshfeld_charges_e": {"Si11": 0.1, "Si12": -0.05, "Al159": 0.39, "Cl160": -0.09}, "gap_eV": {"r²SCAN+rVV10": 1.84, "HSE06-D3(BJ)": 2.29}, "dipole_e_Å": -1.24}]}, "structures": {"about": "Positions in Å of the reacting groups and the atoms that hold them, with the vacuum along +z. The slab is periodic in its plane, so two bonded atoms may be printed a cell apart. The minima and saddles are r²SCAN+rVV10's.", "the path's start": "Si11 8.47 7.69 14.83; Si12 10.84 7.68 15.13; Si23 7.78 5.73 13.76; Si24 11.43 5.79 13.82; Si27 7.78 9.65 13.75; Si28 11.43 9.58 13.82; Al159 10.23 7.66 17.56; Cl160 7.87 7.70 16.92; Cl161 10.39 9.41 18.69; Cl162 10.30 5.90 18.67", "the saddle": "Si11 8.45 7.71 14.93; Si12 10.85 7.66 15.09; Si23 7.79 5.75 13.80; Si24 11.43 5.78 13.78; Si27 7.79 9.63 13.75; Si28 11.44 9.59 13.83; Al159 10.80 7.53 17.56; Cl160 7.85 7.85 16.94; Cl161 11.64 8.99 18.77; Cl162 10.15 5.85 18.60", "the path's end": "Si11 8.37 7.70 14.95; Si12 10.80 7.69 15.10; Si23 7.78 5.76 13.75; Si24 11.41 5.80 13.79; Si27 7.79 9.62 13.73; Si28 11.42 9.59 13.81; Al159 11.27 7.61 17.51; Cl160 7.44 7.76 16.79; Cl161 12.69 8.75 18.51; Cl162 10.07 6.42 18.72"}, "run_times": ["relaxations with the learned potential PET-MAD and D3(BJ) (158 atoms): 81 s on 8 vCPUs (AMD EPYC).", "search for the step's paths with the learned potential PET-MAD and D3(BJ) (162 atoms): 4,341 s on 16 vCPUs (AMD EPYC).", "single points of a molecule or a capped cluster in HSE06-D3(BJ), ωB97M-V, r²SCAN+rVV10, in a triple-zeta basis, in PySCF, 2 runs (4 to 21 atoms): 41 to 284 s each on 8 vCPUs (AMD EPYC, Intel Xeon).", "single points of a molecule or a capped cluster in HSE06-D3(BJ), ωB97M-V, r²SCAN+rVV10, in a triple-zeta basis, in PySCF, 3 runs (25 atoms): 388 to 626 s each on 16 vCPUs (AMD EPYC, Intel Xeon)."]}